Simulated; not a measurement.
{"formula": "Zn2NiPaO6", "space_group": "C2/c", "property": "magnetic ground state among collinear orders", "method": {"name": "r²SCAN+U (U = 2.4 eV on Ni)", "program": "dft", "known_error": "On oxides and halides with a U in our tests, it told rightly whether a magnet has a net moment or is an antiferromagnet in 158 of 184, missed measured ordered moments by 0.3 μB on average, and gave an order to 10 of 11 that really have none."}, "notes": ["The moments are spins alone, and a site's is that within a sphere whose radius is about 0.4 of its atom's shortest bond.", "A label such as O1 counts that element's sites, in the structure's order.", "The values with spin–orbit coupling rest on a further run, with no atom moved and the spins started along c. All the others leave it out.", "The polarisation is averaged over about 0.1 eV.", "Few compounds of Pa have been made, so a missing competing phase is likelier than usual."], "caution": "Some of these results are doubtful; see the notes after them.", "values": {"magnetic_order": "ferromagnetic", "kind_of_order_is_decided_in_this_method": false, "net_moment_μB_per_formula_unit": 1.0, "magnetisation_T": 0.095, "site_moments_μB": {"Ni": 1.14, "O1": -0.06}, "spin_polarisation_at_fermi_level_percent": 99, "whole_band_gap_of_the_insulating_spin_eV": 2.46, "with_spin_orbit": {"sizes_of_spin_moments_μB": {"Ni": 1.15}, "net_spin_moment_μB_per_formula_unit": 1.02}, "without_it_on_the_same_k_points": {"sizes_of_spin_moments_μB": {"Ni": 1.14}, "net_spin_moment_μB_per_formula_unit": 1.0}, "list_of_orders": [{"order": "parallel spins", "energy_meV_per_magnetic_atom": 0}, {"order": "spins opposed in none of the Ni–Ni pairs at 3.07 Å, half at 6.06 Å and half at 6.93 Å", "energy_meV_per_magnetic_atom": 1.4}, {"order": "spins opposed in none of the Ni–Ni pairs at 3.07 Å, all at 6.06 Å and all at 6.93 Å", "energy_meV_per_magnetic_atom": 2.4}, {"order": "spins opposed in half of the Ni–Ni pairs at 3.07 Å, none at 6.06 Å and half at 6.93 Å", "energy_meV_per_magnetic_atom": 2.6}, {"order": "spins opposed in all of the Ni–Ni pairs at 3.07 Å, none at 6.06 Å and all at 6.93 Å", "energy_meV_per_magnetic_atom": 10.9}]}, "structure": {"cell": {"a": 10.467, "b": 9.084, "c": 5.293, "beta": 103.77}, "sites": [["Zn", "8f", 0.2101, 0.0996, 0.3326], ["Ni", "4e", 0, 0.4143, 0.25], ["Pa", "4e", 0, 0.7868, 0.25], ["O", "8f", 0.0989, 0.4154, 0.6017], ["O", "8f", 0.1127, 0.2615, 0.1318], ["O", "8f", 0.1361, 0.0719, 0.6287]], "relaxed_in": "r²SCAN+U (U = 2.4 eV on Ni)", "starting_structure": "a calculated one from the Alexandria database"}, "ground_state": {"method": "r²SCAN+U", "program": "dft", "energy_above_hull_meV_per_atom": 108}, "notes_on_the_results": {"notes": ["By their coarse meshes of k-points, the list's energies can be several meV off.", "The magnetic order is undecided, since the lowest states are too close to rank with confidence. One of them has opposed spins and no net moment, and the values are for another.", "This is the lowest state found from 11 collinear starts. The list's distances and energies, per Ni, are from rougher runs with fewer k-points, on the structure relaxed from parallel spins. With the full k-points, and relaxed only where that promised a gain, the best other state lies 1.1 meV per Ni higher. The gap depends on the order: in r²SCAN+U and on the same k-points, another state, with opposed spins and no net moment, has a gap of 0.21 eV. The list leaves out further states, from +3.6 up.", "The electrons with a U may settle in several states, and this is the lowest that a search found in this cell.", "It is a half-metal, with its gap in the minority spin.", "The crystal comes out as a metal with its U, which suits insulators: a U favours moments, and an order of charges or orbitals that would open a gap can be missed.", "Spin–orbit coupling takes the ground state's density of states at the Fermi level from 0.06 to 0.13 per eV per atom."]}}